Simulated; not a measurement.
{"formula": "ErCuIn", "space_group": "P-62m", "property": "orbital make-up of the electronic states", "method": {"name": "r²SCAN, with Löwdin's projections of the states", "program": "our DFT code", "known_error": "In our tests on 61 crystals, our DFT code and VASP agreed within 0.05 eV on a centre and 1 point on a share nine times in ten, but another choice of orbitals often changes a share by 10 to 60% of itself, and typically moves a centre by 0.1 eV, or by 0.3 for an early metal's d and 0.7 for a metal's p."}, "notes": ["Our DFT code projects the states on free atoms' orbitals, made orthogonal by Löwdin's method, and our own script averages over energy, so counts and shares are approximate.", "A shell's centre is the mean energy of the middle 80% of its filled states, over all its element's atoms, and its marks are the means around their 10% and 90% points. Its count includes its share of the bonds, so a formally empty shell has one too.", "Energies are from the Fermi level, and states are counted down to −12 eV, or −17 for Er 5d, In 5s and In 5p. A shell may have gaps between its marks, so its centre is a mean and needn't be a level. Weight in a distant band can pull a mark far out, and the centre too.", "Densities of states are of both spins, and are converged to about 5%, except beside narrow peaks and in dips. Those at the Fermi level are averaged over about 0.1 eV, so beside a steep edge they take in its tail.", "The rest of the states lies in shells that aren't named, such as most elements' outer s, or in no orbital, as between the atoms. Most metals' empty p shells aren't projected on, so their neighbours' counts and shares take in part of that weight.", "The d shell of Er is wide enough to take in part of the neighbours' states, so its weight in the filled states and at the Fermi level can be too high.", "These states are calculated without spin–orbit coupling, which would split In 5p.", "The remaining notes are on the crystal's structure and ground state.", "Er is calculated as trivalent, with its 4f electrons held in the core, so their moment and levels are left out. Its PAW file is pslibrary's, regenerated with an added f projector that was set by agreement with VASP."], "values": {"filled_shells": {"Er 5d": {"electrons_per_atom": 2.2, "centre_eV": -2.21, "lower_mark_eV": -5.6, "upper_mark_eV": -0.3}, "Cu 3d": {"electrons_per_atom": 9.7, "centre_eV": -3.36, "lower_mark_eV": -3.8, "upper_mark_eV": -2.8}, "In 5s": {"electrons_per_atom": 1.1, "centre_eV": -6.0, "lower_mark_eV": -8.3, "upper_mark_eV": -2.2}, "In 5p": {"electrons_per_atom": 2.5, "centre_eV": -2.59, "lower_mark_eV": -6.0, "upper_mark_eV": -0.5}}, "states_at_the_fermi_level_per_eV_per_atom": 0.35, "mean_states_per_eV_per_atom_in_ranges_from_the_fermi_level": {"−1.5 to 0 eV": 0.53, "−0.3 to 0 eV": 0.44, "0 to 0.3 eV": 0.31, "0 to 1.5 eV": 0.48}, "shares_at_the_fermi_level_percent": {"Er 5d": 51, "In 5p": 25, "Cu 3d": 6, "In 5s": 2, "the rest": 16}, "states_at_the_fermi_level_per_eV_per_atom_of_its_element": {"Er 5d": 0.53, "Cu 3d": 0.059, "In 5s": 0.019, "In 5p": 0.26}}, "structure": {"cell": {"a": 7.424, "c": 3.825}, "sites": [["Er", "3f", 0.4094, 0, 0], ["Cu", "1a", 0, 0, 0], ["Cu", "2d", "1/3", "2/3", 0.5], ["In", "3g", 0.7431, 0, 0.5]], "relaxed_in": "r²SCAN", "starting_structure": "a calculated one from the Materials Project"}, "ground_state": {"method": "r²SCAN", "program": "our DFT code", "energy_above_hull_meV_per_atom": 0, "magnetic_order_without_4f_moments": "none"}, "notes_on_the_results": {"notes": ["Within 1.5 eV of the Fermi level the density of states, per eV and atom and averaged over about 0.1 eV, is highest (0.73) at +1.30 eV. Within 1.5 eV of the Fermi level it is lowest (0.30) at +0.20 eV."]}, "run_times": {"this_property": ["Our DFT code, r²SCAN single point with density of states (9 atoms, 324 k-points, 1,700-point k-mesh for the density of states): 93 s on 4 vCPUs (AMD EPYC)."]}}